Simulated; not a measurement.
{"formula": "ScPd6Zn5", "space_group": "Cmmm", "property": "relaxed structure and formation energy", "method": {"name": "r²SCAN", "program": "dft", "known_error": "On alloys and other crystals with few anions or none in our tests, it missed measured formation enthalpies by 0.05 eV per atom and volumes by 1.5% on average. Its competing phases and elements may have used any of our builds. Put on one zero, their energies agreed within 0.13 meV per atom in nine of ten, but about one magnetic run in fifty ended in another state."}, "notes": ["A learned potential took the relaxation's first steps, and DFT finished it. No distortion of lower symmetry was looked for, except any that an order of spins or orbitals brings, so the crystal may be unstable against one.", "The hull is built from a list of measured and predicted phases of these elements, in the same method. Most of those were relaxed by a learned potential and then loosely by DFT, which in a few left the potential's cell as it was.", "In our tests the cohesive energies of 22 transition metals missed by 0.4 eV per atom on average, and a compound carries its elements' errors in proportion.", "The states at the Fermi level are averaged over about 0.1 eV.", "A label such as Pd1 counts that element's sites, in the structure's order.", "The formation energy is relative to hcp Sc (ferromagnetic in r²SCAN, unlike the real metal; the moments lower that metal by about 40 meV per Sc atom), fcc Pd (ferromagnetic in r²SCAN, unlike the real metal; the moments lower that metal by about 10 meV per Pd atom) and hcp Zn.", "Our list of phases has no other structure of this formula, so none was compared."], "structure": {"cell": {"a": 4.081, "b": 12.284, "c": 6.936}, "sites": [["Sc", "2a", 0, 0, 0], ["Pd", "4l", 0, 0.5, 0.2569], ["Pd", "8n", 0, 0.1687, 0.2573], ["Zn", "2d", 0, 0, 0.5], ["Zn", "4i", 0, 0.3287, 0], ["Zn", "4j", 0, 0.3359, 0.5]], "relaxed_in": "r²SCAN", "before_relaxation": {"source": "a calculated one from the Alexandria database", "space_group": "Cmmm", "cell": {"a": 4.128, "b": 12.405, "c": 7.015}, "sites": [["Sc", "2a", 0, 0, 0], ["Pd", "4l", 0, 0.5, 0.2558], ["Pd", "8n", 0, 0.1685, 0.2564], ["Zn", "2d", 0, 0, 0.5], ["Zn", "4i", 0, 0.3294, 0], ["Zn", "4j", 0, 0.3354, 0.5]]}}, "values": {"formation_energy_eV_per_atom": -0.661, "energy_above_hull_meV_per_atom": 6, "cohesive_energy_eV_per_atom": 3.66, "band_gap_eV": 0.0, "states_at_fermi_level_per_eV_per_atom": 0.28, "unenhanced_sommerfeld_coefficient_mJ_per_K2_per_mol_of_atoms": 0.67, "density_g_per_cm3": 9.65, "volume_Å3_per_atom": 14.49, "magnetic_order": "none", "dimensions_of_bonding": 3, "is_polar": false, "nearest_neighbours_Å": {"Pd–Zn": 2.63, "Sc–Pd": 2.71}, "neighbours": {"Sc": "8 Pd (4 at 2.71 and 4 at 2.74 Å) and 4 Zn at 2.93 Å [cuboctahedron]", "Pd1": "6 Zn (2 at 2.63, 2 at 2.65 and 2 at 2.76 Å), 2 Sc at 2.71 Å and 4 Pd at 2.91 Å [cuboctahedron]", "Pd2": "7 Zn at 2.65 to 2.71 Å, 1 Sc at 2.74 Å and 4 Pd (2 at 2.85 and 2 at 2.91 Å) [cuboctahedron]", "Zn1": "8 Pd (4 at 2.65 and 4 at 2.67 Å) and 4 Zn at 2.87 Å [cuboctahedron]", "Zn2": "8 Pd (2 at 2.66, 4 at 2.71 and 2 at 2.76 Å), 2 Zn at 2.81 Å and 2 Sc at 2.93 Å [cuboctahedron]", "Zn3": "8 Pd (2 at 2.63 and 6 at 2.65 Å) and 4 Zn (2 at 2.87 and 2 at 2.93 Å) [cuboctahedron]"}, "lowest_mixture_of_other_formulas": [{"formula": "PdZn", "space_group": "P4/mmm", "share_of_atoms": 0.667, "formation_energy_eV_per_atom": -0.596, "structure_is_from": "the Materials Project"}, {"formula": "ScPd2Zn", "space_group": "I4/mmm", "share_of_atoms": 0.333, "formation_energy_eV_per_atom": -0.81, "structure_is_from": "OQMD"}], "energy_above_that_mixture_meV_per_atom": 6}, "notes_on_the_results": {"notes": ["The relaxed crystal is itself among the listed phases, one from Alexandria.", "No lower state came from starting with parallel spins."]}, "run_times": {"relaxation_and_ground_state": ["The learned potential PET-MAD, first guess at the structure, which DFT may not use (12 atoms): 16 s on 4 vCPUs (AMD EPYC).", "r²SCAN single point, 5 runs (12 atoms): from 14 s (48 k-points, spin-polarised) to 38 s (480 k-points) on 4 vCPUs (AMD EPYC), summing to 2.0 min.", "r²SCAN relaxation (12 atoms, 216 k-points, 6 steps): 11 s on 16 vCPUs (AMD EPYC).", "r²SCAN single point with band energies (12 atoms, 240 k-points, bands at 204 k-points): 16 s on 16 vCPUs (AMD EPYC).", "Together these used 16 vCPU-minutes."]}}